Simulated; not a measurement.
{"formula": "Ba3In2Sb4", "space_group": "Pnnm", "property": "relaxed structure and formation energy", "method": {"name": "r²SCAN+rVV10", "program": "dft", "known_error": "On compounds with a large volume per atom in our tests, it missed measured formation enthalpies by 0.06 eV per atom and volumes by 1.7% on average. Its competing phases and elements may have used one too. Put on one zero, their energies agreed within 0.13 meV per atom in nine of ten, but about one magnetic run in fifty ended in another state."}, "notes": ["A learned potential took the relaxation's first steps, and DFT finished it. No distortion of lower symmetry was looked for, except any that an order of spins or orbitals brings, so the crystal may be unstable against one.", "The values with spin–orbit coupling rest on a further run, with no atom moved. All the others leave it out.", "The hull is built from a list of measured and predicted phases of these elements, in the same method. Most of those were relaxed by a learned potential and then loosely by DFT, which in a few left the potential's cell as it was.", "A label such as Ba1 counts that element's sites, in the structure's order.", "The formation energy is relative to bcc Ba, fcc In and rhombohedral Sb.", "Its two gaps alone don't show whether spin–orbit coupling has inverted the bands.", "With spin–orbit coupling a gap in r²SCAN+rVV10 is usually too narrow, unless the bands are inverted, so it needn't be nearer the real one than the gap without."], "caution": "Some of these results are doubtful; see the notes after them.", "structure": {"cell": {"a": 7.653, "b": 18.324, "c": 4.843}, "sites": [["Ba", "2a", 0, 0, 0], ["Ba", "4g", 0.3007, 0.1989, 0], ["In", "4g", 0.1402, 0.4138, 0], ["Sb", "4g", 0.2292, 0.5666, 0], ["Sb", "4g", 0.2367, 0.8352, 0]], "relaxed_in": "r²SCAN+rVV10", "before_relaxation": {"source": "a calculated one from the Alexandria database", "space_group": "Pnnm", "cell": {"a": 7.806, "b": 18.459, "c": 4.908}, "sites": [["Ba", "2a", 0, 0, 0], ["Ba", "4g", 0.3081, 0.1995, 0], ["In", "4g", 0.1377, 0.4143, 0], ["Sb", "4g", 0.231, 0.5678, 0], ["Sb", "4g", 0.238, 0.8356, 0]]}}, "values": {"formation_energy_eV_per_atom": -0.934, "energy_above_hull_meV_per_atom": 11, "cohesive_energy_eV_per_atom": 3.51, "band_gap_eV": 0.25, "gap_is_direct": true, "least_direct_gap_eV": 0.25, "density_g_per_cm3": 5.52, "volume_Å3_per_atom": 37.72, "magnetic_order": "none", "formation_energy_with_spin_orbit_eV_per_atom": -0.937, "band_gap_with_spin_orbit_eV": 0.09, "least_direct_gap_with_spin_orbit_eV": 0.09, "dimensions_of_bonding": 3, "is_polar": false, "nearest_neighbours_Å": {"In–Sb": 2.85, "Ba–Sb": 3.41}, "neighbours": {"Ba1": "6 Sb (4 at 3.41 and 2 at 3.52 Å) and 4 In at 3.99 Å", "Ba2": "6 Sb (5 at 3.43 to 3.59 and 1 at 4.16 Å) and 3 In (2 at 4.11 and 1 at 4.13 Å)", "In": "4 Sb (1 at 2.85, 1 at 2.88 and 2 at 2.97 Å), 1 In at 3.82 Å and 5 Ba (2 at 3.99, 2 at 4.11 and 1 at 4.13 Å)", "Sb1": "2 In at 2.85 and 2.88 Å (84° apart) and 4 Ba (2 at 3.41 and 2 at 3.43 Å)", "Sb2": "2 In at 2.97 Å (109° apart) and 5 Ba (4 at 3.49 to 3.59 and 1 at 4.16 Å)"}, "lowest_mixture_of_other_formulas": [{"formula": "Ba5In4Sb6", "space_group": "Pmmn", "share_of_atoms": 0.833, "formation_energy_eV_per_atom": -0.953, "structure_is_from": "the Materials Project"}, {"formula": "BaSb2", "space_group": "P2_1/m", "share_of_atoms": 0.167, "formation_energy_eV_per_atom": -0.903, "structure_is_from": "the Materials Project"}], "energy_above_that_mixture_meV_per_atom": 11}, "notes_on_the_results": {"notes": ["With a gap as narrow as this crystal's, r²SCAN+rVV10 can put the wrong valley lowest, as it does in Ge.", "Another structure of this formula, one built by analogy with a form of Ba₃In₂P₄, in space group C2/c, lies 2 meV per atom above the crystal, which counts as a tie, and has nearly the same volume.", "The relaxed crystal is itself among the listed phases, one from Alexandria.", "No moments survive from a start with parallel spins.", "The band gap is direct, at Γ.", "In r²SCAN+rVV10, a gap as narrow as this crystal's is often half the real one, or less."]}, "run_times": {"relaxation_and_ground_state": ["The learned potential PET-MAD, first guess at the structure, which DFT may not use (18 atoms): 16 s on 4 vCPUs (Intel Xeon).", "r²SCAN+rVV10 single point, 3 runs (18 atoms): from 20 s (24 k-points, light settings) to 42 s (18 k-points, spin-polarised) on 4 vCPUs (AMD EPYC), summing to 86 s.", "r²SCAN+rVV10 single point (18 atoms, 24 k-points, spin-polarised, light settings): 12 s on 16 vCPUs (AMD EPYC).", "r²SCAN+rVV10 relaxation, 2 runs (18 atoms): 17 s (64 k-points, 2 steps) and 22 s (24 k-points, 6 steps) on 16 vCPUs (AMD EPYC).", "r²SCAN+rVV10 single point with band energies, 2 runs (18 atoms, 32 k-points): 14 s (bands at 4 k-points) and 26 s (bands at 56 k-points) on 16 vCPUs (AMD EPYC).", "r²SCAN+rVV10+SOC single point with band energies, 2 runs (18 atoms, 24 k-points): 30 s (with a search for the band edges over many further k-points) and 33 s (bands at 11 k-points) on 16 vCPUs (AMD EPYC).", "Together these used 48 vCPU-minutes."]}}